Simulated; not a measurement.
{"formula": "Na4Ce3InS8", "space_group": "R-3m", "property": "magnetic ground state among collinear orders", "method": {"name": "r²SCAN", "program": "dft", "known_error": "On compounds of Ce, Yb and the actinides in our tests, it told rightly whether a magnet has a net moment or is an antiferromagnet in 29 of 41, and gave moments to 30 of 43 that have no magnetic order. Its competing phases and elements may have used any of our builds. Put on one zero, their energies agreed within 0.13 meV per atom in nine of ten, but about one magnetic run in fifty ended in another state."}, "notes": ["The moments are spins alone, and a site's is that within a sphere whose radius is about 0.4 of its atom's shortest bond.", "The polarisation is averaged over about 0.1 eV.", "r²SCAN leaves the 4f electron of trivalent Ce at the Fermi level, which can make an insulator a metal. A partly filled 4f shell has several states in r²SCAN, and a calculation can end in one that is up to 0.1 eV per atom above the lowest.", "r²SCAN can give a metal moments that are too large, or that the real one lacks, and can choose the wrong order.", "The moment on Ce is the spin alone, without the orbital moment, which opposes the spin and is usually larger."], "caution": "Some of these results are doubtful; see the notes after them.", "values": {"magnetic_order": "ferrimagnetic", "kind_of_order_is_decided_in_this_method": false, "net_moment_μB_per_formula_unit": 0.96, "magnetisation_T": 0.029, "site_moments_μB": {"Ce": [0.95, -0.96]}, "spin_polarisation_at_fermi_level_percent": 23, "list_of_orders": [{"order": "spins opposed in 2/3 of the Ce–Ce pairs at 4.08 Å and 1/3 at 7.06 Å", "energy_meV_per_magnetic_atom": -78}, {"order": "spins opposed in 2/3 of the Ce–Ce pairs at 4.08 Å and half at 7.06 Å", "energy_meV_per_magnetic_atom": -78}, {"order": "the ground state's order (spins opposed in 2/3 of the Ce–Ce pairs at 4.08 Å and 2/3 at 7.06 Å)", "energy_meV_per_magnetic_atom": -78}, {"order": "spins opposed in none of the Ce–Ce pairs at 4.08 Å and half at 7.06 Å", "energy_meV_per_magnetic_atom": -0.5}, {"order": "parallel spins", "energy_meV_per_magnetic_atom": 0}]}, "structure": {"cell": {"a": 8.158, "c": 19.959}, "sites": [["Na", "3a", 0, 0, 0], ["Na", "9e", 0.5, 0, 0], ["Ce", "9d", 0.5, 0, 0.5], ["In", "3b", 0, 0, 0.5], ["S", "6c", 0, 0, 0.2452], ["S", "18h", 0.1597, 0.8403, 0.5773]], "relaxed_in": "r²SCAN", "starting_structure": "a calculated one from the Alexandria database"}, "ground_state": {"method": "r²SCAN", "program": "dft", "energy_above_hull_meV_per_atom": 35}, "notes_on_the_results": {"notes": ["By their coarse meshes of k-points, the list's energies can be several meV off.", "The magnetic order is undecided, since the lowest states are too close to rank with confidence. One of them has opposed spins and no net moment, and the values are for another. Spins are opposed in 2/3 of the Ce–Ce pairs at 4.08 Å.", "No state is clearly lower than this one, of those found from seven collinear starts. The list's distances and energies, per Ce, are from rougher runs with fewer k-points, on the structure relaxed from parallel spins. With the full k-points, and relaxed only where that promised a gain, this state lies 77 meV per Ce below parallel spins. Relaxing this order promised next to no gain, so its structure is the one to which the parallel start relaxed. The list leaves out the state without moments, which lies at +445.", "In our runs on such 4f spins, the parallel order and the best opposed one mostly lie within a few meV, so a difference this large probably comes from another filling of the 4f orbitals. So the order is in doubt."]}}